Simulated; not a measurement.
{"formula": "C39H31NO4S", "space_group": "P1", "property": "effective masses", "method": {"name": "r²SCAN+rVV10 without spin–orbit coupling or phonons, as the bare bands' conductivity masses, averaged over each edge's carriers at 300 K", "program": "The DFT code and BoltzTraP2 26.3.1"}, "notes": ["A carrier's mass is the harmonic mean over directions.", "The distance to the next band is the least at one k-point, among the states within 0.1 eV of the edge.", "A density-of-states mass gives the effective density of states at 300 K, and can lie under the conductivity mass where a band isn't parabolic.", "Values are capped at 50 mₑ. A heavier mass is only rough, and the interpolation's noise can make it far too light.", "Coordinates of k are in the reciprocal axes of the conventional cell.", "The remaining notes are on the crystal's structure and ground state.", "In a crystal of molecules, the gap in r²SCAN+rVV10 was typically 35 to 45% narrower than by G₀W₀ in our tests."], "values": {"electron_mass_mₑ": 8.7, "electron_masses_by_direction_mₑ": {"at 3° from b": 4.6, "at 6° from a": 9.3, "at 6° from the normal to the ab plane": "over 50"}, "electron_density_of_states_mass_mₑ": 5.9, "effective_density_of_conduction_states_at_300_K_per_cm3": 3.6e+20, "conduction_bottom_at": "zone-boundary point k = (0, 0.5, 0)", "distance_to_the_next_conduction_band_eV": 0.19, "hole_mass_mₑ": "over 50", "hole_masses_by_direction_mₑ": {"at 4° from a": 45, "at 7° from b": "over 50", "at 3° from the normal to the ab plane": "over 50"}, "hole_density_of_states_mass_mₑ": 13, "effective_density_of_valence_states_at_300_K_per_cm3": 1.2e+21, "valence_top_at": "zone-boundary point k = (0, 0.5, −0.5)", "distance_to_the_next_valence_band_eV": 0.7}, "structure": {"cell": {"a": 9.402, "b": 10.062, "c": 10.055, "alpha": 114.54, "beta": 115.58, "gamma": 94.39}, "sites": [["C", "1a", 0, 0, 0], ["C", "1a", 0.0071, 0.9284, 0.5964], ["C", "1a", 0.0258, 0.2177, 0.868], ["C", "1a", 0.0703, 0.5383, 0.4479], ["C", "1a", 0.0547, 0.3381, 0.8434], ["C", "1a", 0.0944, 0.6913, 0.5531], ["C", "1a", 0.1646, 0.1447, 0.8811], ["C", "1a", 0.2022, 0.3497, 0.8292], ["C", "1a", 0.2092, 0.929, 0.338], ["C", "1a", 0.2693, 0.8121, 0.3557], ["C", "1a", 0.2667, 0.2323, 0.844], ["C", "1a", 0.2682, 0.1657, 0.0613], ["C", "1a", 0.2749, 0.4504, 0.7985], ["C", "1a", 0.3159, 0.0559, 0.3684], ["C", "1a", 0.3706, 0.9312, 0.0215], ["C", "1a", 0.3989, 0.209, 0.8208], ["C", "1a", 0.4033, 0.0893, 0.0827], ["C", "1a", 0.4092, 0.4284, 0.7766], ["C", "1a", 0.4348, 0.8208, 0.4055], ["C", "1a", 0.4695, 0.3086, 0.7858], ["C", "1a", 0.4825, 0.0693, 0.4234], ["C", "1a", 0.4968, 0.6906, 0.4161], ["C", "1a", 0.5, 0.8682, 0.0534], ["C", "1a", 0.541, 0.9521, 0.4423], ["C", "1a", 0.568, 0.1823, 0.1775], ["C", "1a", 0.6636, 0.9624, 0.1485], ["C", "1a", 0.6977, 0.1199, 0.211], ["C", "1a", 0.7501, 0.6219, 0.7662], ["C", "1a", 0.793, 0.5411, 0.6461], ["C", "1a", 0.8116, 0.525, 0.23], ["C", "1a", 0.8074, 0.61, 0.9122], ["C", "1a", 0.8378, 0.6791, 0.3327], ["C", "1a", 0.861, 0.0492, 0.9077], ["C", "1a", 0.8792, 0.1531, 0.8603], ["C", "1a", 0.8933, 0.4496, 0.6724], ["C", "1a", 0.9292, 0.4553, 0.2865], ["C", "1a", 0.9059, 0.5169, 0.9378], ["C", "1a", 0.95, 0.4358, 0.8184], ["C", "1a", 0.9793, 0.7624, 0.4947], ["H", "1a", 0.0137, 0.9001, 0.9114], ["H", "1a", 0.0819, 0.9237, 0.3043], ["H", "1a", 0.1607, 0.4828, 0.4899], ["H", "1a", 0.2048, 0.7577, 0.6782], ["H", "1a", 0.1867, 0.7129, 0.3315], ["H", "1a", 0.2249, 0.5413, 0.7874], ["H", "1a", 0.2441, 0.8569, 0.9525], ["H", "1a", 0.3291, 0.2896, 0.1441], ["H", "1a", 0.4293, 0.6266, 0.4472], ["H", "1a", 0.4459, 0.1153, 0.8269], ["H", "1a", 0.4652, 0.502, 0.7471], ["H", "1a", 0.4813, 0.6085, 0.2936], ["H", "1a", 0.4728, 0.7457, 0.0079], ["H", "1a", 0.5649, 0.17, 0.45], ["H", "1a", 0.5716, 0.2924, 0.7641], ["H", "1a", 0.5948, 0.3057, 0.2288], ["H", "1a", 0.629, 0.7326, 0.5103], ["H", "1a", 0.6707, 0.9627, 0.4839], ["H", "1a", 0.6716, 0.6933, 0.7456], ["H", "1a", 0.7013, 0.4596, 0.1046], ["H", "1a", 0.7479, 0.5484, 0.5311], ["H", "1a", 0.7658, 0.9155, 0.1798], ["H", "1a", 0.7498, 0.7366, 0.2901], ["H", "1a", 0.7403, 0.0014, 0.8858], ["H", "1a", 0.7732, 0.1893, 0.8053], ["H", "1a", 0.7738, 0.6719, 0.0061], ["H", "1a", 0.8254, 0.1926, 0.2876], ["H", "1a", 0.9122, 0.3365, 0.2041], ["H", "1a", 0.9258, 0.3857, 0.5784], ["H", "1a", 0.951, 0.5077, 0.0515], ["H", "1a", 0.9695, 0.9631, 0.0748], ["O", "1a", 0.0952, 0.1961, 0.3477], ["O", "1a", 0.107, 0.9808, 0.7643], ["O", "1a", 0.3685, 0.3318, 0.4076], ["O", "1a", 0.9489, 0.0069, 0.5367], ["N", "1a", 0.1585, 0.1251, 0.1171], ["S", "1a", 0.2345, 0.1931, 0.3222]], "relaxed_in": "r²SCAN+rVV10", "starting_structure": "a measured one from the Crystallography Open Database"}, "ground_state": {"method": "r²SCAN+rVV10", "program": "dft", "energy_above_hull_meV_per_atom": 208, "magnetic_order": "none"}, "notes_on_the_results": {"notes": ["Electrons, whose edge lies at the zone-boundary point k = (0, 0.5, 0): 4.58 mₑ at 3° from b, 9.31 at 6° from a and 52 at 6° from the normal to the ab plane, with a harmonic mean of 8.69. Their density-of-states mass, with all bands and valleys, is 5.92 mₑ. At the edge's own wavevector, the next band lies 0.33 eV higher. Among the states within 0.1 eV of the edge, that vertical distance falls to about 0.19 eV.", "The valence band comes within 0.02 eV of its top at the zone-boundary point k = (0, 0.5, 0) too.", "Holes, whose edge lies at the zone-boundary point k = (0, 0.5, −0.5): 44.8 mₑ at 4° from a, 89 at 7° from b and 330 at 3° from the normal to the ab plane, with a harmonic mean of 82. Their band comes within 0.02 eV of that edge at the zone-boundary point k = (0, 0.5, 0), where the gap counts as direct. Their density-of-states mass, with all bands and valleys, is 13.5 mₑ. At the edge's own wavevector, the next band lies 0.75 eV lower. Among the states within 0.1 eV of the edge, that vertical distance falls to about 0.70 eV."], "on_the_method": {"known_error": "We have no test on crystals of molecules or on bands as narrow as its electrons' and holes', whose masses depend strongly on the functional, and whose real carriers often hop as small polarons."}}, "run_times": {"this_property": ["r²SCAN+rVV10 single point with band energies, 4 runs (76 atoms, 3×3×3 k-mesh): from 91 s (bands at 42 k-points) to 5.0 min (bands at 320 k-points) on 16 vCPUs (Intel Xeon), summing to 15 min.", "BoltzTraP2, band interpolation and Boltzmann transport (76 atoms, 3 bands, 238 irreducible k-points): 4 s on 4 vCPUs (AMD EPYC).", "Together these used 4.0 vCPU-hours."]}}